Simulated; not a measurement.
{"formula": "Rb2NiPd2O6", "space_group": "C2/m", "property": "orbital make-up of the electronic states", "method": {"name": "r²SCAN+U (U = 2.4 eV on Ni), with Löwdin's projections of the states", "program": "our DFT code", "known_error": "In our tests on eleven compounds of Cr to Ni, VASP's U, which acts on other orbitals than our DFT code's, gave the d states 1 to 9 points more of the valence edge, in one made the lowest empty state another band's, and moved the d states' centre up by up to 0.4 eV and the anion's p down by up to 0.6 in the five where those were compared, while another choice of orbitals often changes a share by 10 to 60% of itself."}, "notes": ["Our DFT code projects the states on free atoms' orbitals, made orthogonal by Löwdin's method, and our own script averages over energy, so counts and shares are approximate.", "A shell's centre is the mean energy of the middle 80% of its filled states, over all its element's atoms, and its marks are the means around their 10% and 90% points. Its count includes its share of the bonds, so a formally empty shell has one too.", "What a shell has below the lowest energy that is counted, as in the 2s bands of N, O and F, is left out, so its count can be short.", "Energies are from the valence-band top, and states are counted down to −12 eV, or −17 for Rb 4p. A shell may have gaps between its marks, so its centre is a mean and needn't be a level. Weight in a distant band can pull a mark far out, and the centre too.", "The U lowers the filled states of the shell that it acts on and raises the empty ones, so these figures depend on its size.", "The shares of the highest filled and the lowest empty state are means over any states that are degenerate with them. Those within 0.3 eV can differ, since a flatter band nearby can outweigh that state.", "The rest of the states lies in shells that aren't named, such as most elements' outer s, or in no orbital, as between the atoms. Most metals' empty p shells aren't projected on, so their neighbours' counts and shares take in part of that weight.", "These states are calculated without spin–orbit coupling, which would split Rb 4p.", "The remaining notes are on the crystal's structure and ground state.", "In our tests on oxides of divalent Mn or Ni, the gap in r²SCAN with a U was mostly too narrow, by up to 1.8 eV.", "r²SCAN+U can choose the wrong magnetic order, or give one to a crystal that really has none."], "structure": {"cell": {"a": 5.348, "b": 9.28, "c": 6.556, "beta": 104.87}, "sites": [["Rb", "4g", 0, 0.1652, 0], ["Ni", "2c", 0, 0, 0.5], ["Pd", "4h", 0, 0.3339, 0.5], ["O", "4i", 0.2924, 0, 0.3396], ["O", "8j", 0.2205, 0.1706, 0.6583]], "relaxed_in": "r²SCAN+U (U = 2.4 eV on Ni)", "starting_structure": "a guess, made by putting other elements into another crystal's structure, and relaxing or resizing it with learned potentials"}, "values": {"filled_shells": {"Rb 4p": {"electrons_per_atom": 5.9, "centre_eV": -10.37, "lower_mark_eV": -11.4, "upper_mark_eV": -9.4}, "Ni 3d": {"electrons_per_atom": 8.2, "centre_eV": -2.38, "lower_mark_eV": -5.0, "upper_mark_eV": -0.7}, "Pd 4d": {"electrons_per_atom": 7.9, "centre_eV": -3.61, "lower_mark_eV": -5.9, "upper_mark_eV": -0.8}, "O 2p": {"electrons_per_atom": 5.0, "centre_eV": -2.9, "lower_mark_eV": -5.6, "upper_mark_eV": -0.6}}, "shares_within_0.3_eV_of_the_valence_band_top_percent": {"O 2p": 66, "Ni 3d": 19, "Pd 4d": 11, "the rest": 3}, "shares_within_0.3_eV_of_the_conduction_band_bottom_percent": {"Pd 4d": 45, "O 2p": 44, "the rest": 10}, "shares_of_the_highest_filled_state_percent": {"O 2p": 69, "Ni 3d": 17, "Pd 4d": 12, "the rest": 3}, "shares_of_the_lowest_empty_state_percent": {"Pd 4d": 46, "O 2p": 42, "Ni 3d": 1, "the rest": 12}}, "ground_state": {"method": "r²SCAN+U", "program": "our DFT code", "energy_above_hull_meV_per_atom": 0, "magnetic_order": "antiferromagnetic"}, "notes_on_the_results": {"notes": ["The highest energy at which Rb 4p holds most of the states is −9.38 eV, and the next band begins 3.05 eV above that."]}, "run_times": {"this_property": ["Our DFT code, r²SCAN+U single point with density of states (22 atoms, 60 k-points, 594-point k-mesh for the density of states, spin-polarised): 6.3 min on 16 vCPUs (Intel Xeon)."]}}